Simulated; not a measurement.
{"formula": "CaPbZn2F8", "space_group": "I-4", "property": "electric field gradients and quadrupole couplings", "method": {"name": "r²SCAN", "program": "dft", "known_error": "In our tests on 74 crystals, 83 quadrupole couplings of various elements lay typically 10% from the measured ones, and within 25% four times in five, though small ones can be far off."}, "notes": ["The gradients are for atoms at rest. Vzz is the tensor's principal value of largest size. A coupling is the size of eQVzz/h, for the isotope's tabulated quadrupole moment Q (Stone, IAEA, INDC(NDS)-0833, 2021). A site's number counts its element's sites in the structure's order.", "Spin–orbit coupling is left out, which can move the gradients at and beside Pb. In our tests it moved some heavy elements' by next to nothing, and Bi's in Bi₂Se₃ by over half.", "We haven't compared a gradient at Pb with measurement, so the known error doesn't cover it.", "The remaining notes are on the crystal's structure and ground state.", "Without spin–orbit coupling, the gap in r²SCAN of a halide of Tl or Pb is typically about 10% too narrow.", "With spin–orbit coupling a gap in r²SCAN is usually too narrow, so it needn't be nearer the real one than the gap without."], "values": {"sites": {"Ca": {"Vzz_1e21_V_per_m2": -0.31, "asymmetry": 0.0, "isotope": "43Ca", "quadrupole_coupling_size_MHz": 0.307, "highest_NQR_line_MHz": 0.066}, "Pb": {"Vzz_1e21_V_per_m2": -2.24, "asymmetry": 0.0}, "Zn1": {"Vzz_1e21_V_per_m2": 4.46, "asymmetry": 0.0, "Vzz_axis": "along c", "isotope": "67Zn", "quadrupole_coupling_size_MHz": 13.2, "highest_NQR_line_MHz": 3.95}, "Zn2": {"Vzz_1e21_V_per_m2": 1.57, "asymmetry": 0.0, "Vzz_axis": "along c", "isotope": "67Zn", "quadrupole_coupling_size_MHz": 4.62, "highest_NQR_line_MHz": 1.39}, "F1": {"Vzz_1e21_V_per_m2": 6.94, "asymmetry": 0.35}, "F2": {"Vzz_1e21_V_per_m2": 6.89, "asymmetry": 0.42}}}, "structure": {"cell": {"a": 5.382, "c": 11.428}, "sites": [["Ca", "2a", 0, 0, 0], ["Pb", "2c", 0, 0.5, 0.25], ["Zn", "2b", 0, 0, 0.5], ["Zn", "2d", 0, 0.5, 0.75], ["F", "8g", 0.158, 0.2442, 0.8414], ["F", "8g", 0.183, 0.7463, 0.419]], "relaxed_in": "r²SCAN", "starting_structure": "a calculated one from the Alexandria database"}, "ground_state": {"method": "r²SCAN", "program": "dft", "energy_above_hull_meV_per_atom": 29, "magnetic_order": "none"}, "run_times": {"this_property": ["r²SCAN single point with electric field gradients (12 atoms, 245 k-points): 23 s on 4 vCPUs (Intel Xeon)."]}}